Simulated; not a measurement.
{"formula": "La3MgRh8", "space_group": "R3m", "property": "relaxed structure and formation energy", "method": {"name": "r²SCAN", "program": "dft", "known_error": "On alloys and other crystals with few anions or none in our tests, it missed measured formation enthalpies by 0.05 eV per atom and volumes by 1.5% on average. Its competing phases and elements may have used any of our builds. Put on one zero, their energies agreed within 0.13 meV per atom in nine of ten, but about one magnetic run in fifty ended in another state."}, "notes": ["A learned potential took the relaxation's first steps, and DFT finished it. No distortion of lower symmetry was looked for, except any that an order of spins or orbitals brings, so the crystal may be unstable against one.", "The hull is built from a list of measured and predicted phases of these elements, in the same method. Most of those were relaxed by a learned potential and then loosely by DFT, which in a few left the potential's cell as it was.", "In our tests the cohesive energies of 22 transition metals missed by 0.4 eV per atom on average, and a compound carries its elements' errors in proportion.", "The states at the Fermi level are averaged over about 0.1 eV.", "A label such as La1 counts that element's sites, in the structure's order.", "The formation energy is relative to double hcp La, hcp Mg and fcc Rh.", "Our list of phases has no other structure of this formula, so none was compared."], "values": {"formation_energy_eV_per_atom": -0.599, "energy_above_hull_meV_per_atom": 32, "cohesive_energy_eV_per_atom": 5.35, "band_gap_eV": 0.0, "states_at_fermi_level_per_eV_per_atom": 0.62, "unenhanced_sommerfeld_coefficient_mJ_per_K2_per_mol_of_atoms": 1.46, "density_g_per_cm3": 9.65, "volume_Å3_per_atom": 18.14, "magnetic_order": "none", "dimensions_of_bonding": 3, "is_polar": true, "nearest_neighbours_Å": {"Rh–Rh": 2.64, "La–Rh": 3.04, "Mg–Rh": 3.05}, "neighbours": {"La1": "12 Rh (3 at 3.04, 3 at 3.13 and 6 at 3.16 Å), 3 Mg at 3.24 Å and 1 La at 3.34 Å", "La2": "12 Rh (3 at 3.14, 6 at 3.15 and 3 at 3.21 Å) and 4 La (3 at 3.32 and 1 at 3.34 Å)", "La3": "12 Rh (6 at 3.12, 3 at 3.16 and 3 at 3.28 Å), 1 Mg at 3.25 Å and 3 La at 3.32 Å", "Mg": "12 Rh (3 at 3.05, 3 at 3.13 and 6 at 3.15 Å) and 4 La (3 at 3.24 and 1 at 3.25 Å)", "Rh1": "6 Rh (3 at 2.64 and 3 at 2.65 Å), 3 La at 3.13 Å and 3 Mg at 3.13 Å [icosahedron]", "Rh2": "6 Rh at 2.72 Å and 6 La (3 at 3.14 and 3 at 3.16 Å) [icosahedron]", "Rh3": "6 Rh at 2.65 to 2.72 Å, 1 Mg at 3.05 Å and 5 La (2 at 3.15, 2 at 3.16 and 1 at 3.28 Å) [icosahedron]", "Rh4": "6 Rh at 2.64 to 2.72 Å, 4 La (1 at 3.04, 2 at 3.12 and 1 at 3.21 Å) and 2 Mg at 3.15 Å [icosahedron]"}, "lowest_mixture_of_other_formulas": [{"formula": "LaRh2", "space_group": "Fd-3m", "share_of_atoms": 0.75, "formation_energy_eV_per_atom": -0.731, "structure_is_from": "the Materials Project"}, {"formula": "MgRh3", "space_group": "Imm2", "share_of_atoms": 0.167, "formation_energy_eV_per_atom": -0.267, "structure_is_from": "the Materials Project"}, {"formula": "MgRh", "space_group": "Pm-3m", "share_of_atoms": 0.083, "formation_energy_eV_per_atom": -0.467, "structure_is_from": "the Materials Project"}], "energy_above_that_mixture_meV_per_atom": 32}, "structure": {"cell": {"a": 5.356, "c": 26.286}, "sites": [["La", "3a", 0, 0, 0], ["La", "3a", 0, 0, 0.127], ["La", "3a", 0, 0, 0.5066], ["Mg", "3a", 0, 0, 0.6301], ["Rh", "3a", 0, 0, 0.3152], ["Rh", "3a", 0, 0, 0.8153], ["Rh", "9b", 0.1673, 0.8327, 0.3969], ["Rh", "9b", 0.1669, 0.8331, 0.9006]], "relaxed_in": "r²SCAN", "before_relaxation": {"source": "a calculated one from the Alexandria database", "space_group": "R3m", "cell": {"a": 5.384, "c": 26.565}, "sites": [["La", "3a", 0, 0, 0], ["La", "3a", 0, 0, 0.1274], ["La", "3a", 0, 0, 0.5065], ["Mg", "3a", 0, 0, 0.6296], ["Rh", "3a", 0, 0, 0.3153], ["Rh", "3a", 0, 0, 0.8155], ["Rh", "9b", 0.1672, 0.8328, 0.3972], ["Rh", "9b", 0.1668, 0.8332, 0.9005]]}}, "notes_on_the_results": {"notes": ["The relaxed crystal is itself among the listed phases, one from Alexandria.", "No lower state came from starting with parallel or opposed spins."]}, "run_times": {"relaxation_and_ground_state": ["The learned potential PET-MAD, first guess at the structure, which DFT may not use (12 atoms): 15 s on 4 vCPUs (AMD EPYC).", "r²SCAN single point, 12 runs (12 atoms): from 14 s (196 k-points, light settings) to 35 s (500 k-points) on 4 vCPUs (AMD EPYC), summing to 5.8 min.", "r²SCAN single point, 2 runs (12 atoms, 196 k-points, spin-polarised, light settings): 13 to 20 s each on 16 vCPUs (AMD EPYC).", "r²SCAN relaxation, 2 runs (12 atoms): 14 s (196 k-points, 5 steps) and 23 s (500 k-points, 4 steps) on 16 vCPUs (AMD EPYC).", "r²SCAN single point with band energies (12 atoms, 242 k-points, bands at 98 k-points): 18 s on 16 vCPUs (AMD EPYC).", "Together these used 47 vCPU-minutes."]}}